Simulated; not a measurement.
{"material": "Ni(111) on PtSi(011) (MnP structure)", "family": "metal films on ceramics with which they would react", "design": {"metal": "Ni(111)", "substrate": "PtSi(011)"}, "interface": "Ni(111) on PtSi(011) (MnP structure)", "metal_structure": "fcc", "model": "A clean film on a clean face, at 0 K. It is strained to a common cell with at least six of its atoms to a layer, and never to a smaller one or a multiple of that, even where the two lattices match, so it usually meets the face at many different sites. The work of adhesion is the work to part them, or twice the metal's surface energy if that is less. The contact angle follows from it by the Young–Dupré equation.", "method": "r²SCAN+rVV10 with PAW at 450 eV, in the DFT code. The learned potential PET-MAD searched for the face's reconstruction and the film's placing, and DFT relaxed the lowest that it found, with the ceramic's lower half held and the film's outer layers rigid. There is no dipole correction. Each material's crystal and surface energy, and an insulator's band edges, were calculated once beforehand, and aren't among this design's timed runs.", "check_against_measurements": {"summary": "This method failed its check. On 45 pairs that would react, changes in the work of adhesion were 1.3 J/m² from those of liquid drops, mostly read at second hand, where 0.45 was allowed and predicting none gives 0.94. Under half of the large changes had the right sign. The drops' works were divided by 0.78, for temperature. A real drop lies on the products of its reaction, while this film lies on the unreacted crystal. The angle was not scored, and the height and any barrier are unchecked.", "properties": {}}, "known_limit": "The work to part is the strained film's, while the metal's surface energy is the unstrained one. The contact angle, the cap on the work of adhesion and any interface energy therefore mix the two, and may be biased where the strain changes the film's area by over 5%, as it does in this cell. The size of that bias wasn't calculated.", "warnings": ["The pair was screened for reactions by a potential with no spin, which can miss this metal's."], "work_of_adhesion_J_per_m2": 3.5, "work_to_part_J_per_m2": 3.5, "work_to_part_before_sides_relax_J_per_m2": 3.73, "work_to_part_by_PET_MAD_J_per_m2": 3.27, "given_back_as_sides_relax_J_per_m2": {"film": 0.12, "ceramic": 0.1}, "contact_angle_degrees": 65, "metal_surface_energy_J_per_m2": 2.47, "ceramic_surface_energy_mean_of_both_faces_J_per_m2": 1.5, "first_layer_above_highest_ceramic_atom_angstrom": 1.62, "first_layer_to_nearest_ceramic_atom": {"Ni–Si": {"least_angstrom": 2.09, "mean_angstrom": 2.45, "film_atoms": 14, "film_atoms_near_the_least": 10, "near_means_within_angstrom": 0.35}, "Ni–Pt": {"least_angstrom": 2.69, "mean_angstrom": 2.83, "film_atoms": 14, "film_atoms_near_the_least": 13, "near_means_within_angstrom": 0.35}}, "in_the_top_angstrom_of_a_cell_of_the_bare_face": "2 Si and 2 Pt", "area_angstrom2": 77.8, "film_principal_strains": [0.0601, 0.007], "angle_as_laid_between_film_shortest_in_plane_bond_and_face_shortest_repeat_degrees": 22.4, "k_mesh": [3, 3, 1], "crystals": ["PtSi is indexed in Pnma, with a = 5.602 Å, b = 3.598 Å, c = 5.934 Å, as DFT relaxed it. It started from the Crystallography Open Database's entry 2106969, which PET-MAD relaxed first."], "structure_relaxed_by_PET_MAD": {"cell_angstrom": [[5.602, 6.94, 0.0], [-5.602, 6.94, 0.0], [0.0, 0.0, 26.477]], "elements": ["Si", "Si", "Si", "Si", "Pt", "Pt", "Pt", "Pt", "Pt", "Pt", "Pt", "Pt", "Si", "Si", "Si", "Si", "Si", "Si", "Si", "Si", "Pt", "Pt", "Pt", "Pt", "Pt", "Pt", "Pt", "Pt", "Si", "Si", "Si", "Si", "Si", "Si", "Si", "Si", "Pt", "Pt", "Pt", "Pt", "Pt", "Pt", "Pt", "Pt", "Si", "Si", "Si", "Si", "Ni", "Ni", "Ni", "Ni", "Ni", "Ni", "Ni", "Ni", "Ni", "Ni", "Ni", "Ni", "Ni", "Ni", "Ni", "Ni", "Ni", "Ni", "Ni", "Ni", "Ni", "Ni", "Ni", "Ni", "Ni", "Ni", "Ni", "Ni", "Ni", "Ni", "Ni", "Ni", "Ni", "Ni", "Ni", "Ni", "Ni", "Ni", "Ni", "Ni", "Ni", "Ni", "Ni", "Ni", "Ni", "Ni", "Ni", "Ni", "Ni", "Ni", "Ni", "Ni", "Ni", "Ni", "Ni", "Ni"], "positions_angstrom": [[1.821, 2.981, 5.501], [1.821, 9.921, 5.501], [0.982, 6.449, 5.5], [-4.62, 6.449, 5.5], [2.788, 5.042, 6.463], [-2.814, 5.042, 6.463], [0.016, 1.569, 6.464], [0.016, 8.509, 6.464], [0.04, 11.356, 6.581], [0.04, 4.416, 6.581], [-2.838, 7.888, 6.579], [2.764, 7.888, 6.579], [-1.79, 9.931, 7.358], [-1.79, 2.991, 7.358], [4.593, 6.46, 7.358], [-1.009, 6.46, 7.358], [1.74, 4.65, 8.529], [1.74, 11.59, 8.529], [-4.541, 8.12, 8.53], [1.061, 8.12, 8.53], [2.769, 6.689, 9.333], [-2.833, 6.689, 9.333], [0.032, 3.218, 9.333], [0.032, 10.158, 9.333], [-0.032, 13.066, 9.646], [-0.049, 6.109, 9.613], [-2.762, 9.594, 9.631], [2.841, 9.598, 9.642], [-1.754, 11.638, 10.523], [-1.802, 4.717, 10.527], [-1.015, 8.178, 10.466], [4.574, 8.173, 10.525], [1.832, 6.412, 11.572], [-3.822, 6.452, 11.64], [0.972, 2.933, 11.612], [1.033, 9.958, 11.605], [-2.778, 8.539, 12.407], [2.837, 8.524, 12.414], [-0.022, 5.033, 12.375], [-0.042, 11.97, 12.494], [0.098, 7.865, 12.555], [-0.005, 0.91, 12.677], [2.771, 4.378, 12.642], [-2.833, 4.479, 12.7], [3.591, 6.46, 13.535], [-1.745, 6.598, 13.446], [-0.906, 9.866, 13.441], [-0.964, 3.041, 13.45], [1.168, 11.706, 14.984], [1.661, 14.264, 14.948], [-0.328, 15.736, 15.178], [3.108, 10.195, 15.079], [3.929, 15.271, 14.997], [1.994, 16.784, 14.963], [-0.033, 18.23, 15.055], [3.465, 12.595, 15.265], [4.275, 17.964, 15.174], [2.234, 19.246, 15.088], [5.872, 13.721, 15.01], [-0.566, 13.332, 15.124], [2.701, 21.701, 15.064], [6.313, 16.221, 15.023], [1.677, 10.382, 17.02], [2.033, 12.882, 17.05], [0.133, 14.396, 17.093], [-1.912, 15.823, 17.05], [4.474, 13.879, 17.04], [2.485, 15.366, 16.987], [0.534, 16.879, 17.043], [4.107, 11.323, 17.086], [4.882, 16.359, 17.02], [2.847, 17.838, 17.05], [0.86, 19.354, 17.047], [5.343, 18.834, 17.07], [3.322, 20.302, 17.01], [6.87, 14.84, 17.016], [2.238, 9.02, 18.976], [2.638, 11.499, 18.976], [0.637, 12.986, 18.976], [-1.364, 14.473, 18.976], [5.039, 12.49, 18.976], [3.038, 13.977, 18.976], [1.037, 15.464, 18.976], [-0.964, 16.952, 18.976], [5.439, 14.969, 18.976], [3.438, 16.456, 18.976], [1.437, 17.943, 18.976], [5.839, 17.447, 18.976], [3.838, 18.934, 18.976], [1.838, 20.422, 18.976], [1.171, 11.664, 20.977], [1.571, 14.142, 20.977], [-0.43, 15.63, 20.977], [3.171, 10.177, 20.977], [3.972, 15.134, 20.977], [1.971, 16.621, 20.977], [-0.03, 18.108, 20.977], [3.572, 12.655, 20.977], [4.372, 17.612, 20.977], [2.371, 19.1, 20.977], [5.972, 13.647, 20.977], [-0.83, 13.151, 20.977], [2.771, 21.578, 20.977], [6.373, 16.125, 20.977]]}, "structure_relaxed_by_DFT": {"cell_angstrom": [[5.602, 6.94, 0.0], [-5.602, 6.94, 0.0], [0.0, 0.0, 26.477]], "elements": ["Si", "Si", "Si", "Si", "Pt", "Pt", "Pt", "Pt", "Pt", "Pt", "Pt", "Pt", "Si", "Si", "Si", "Si", "Si", "Si", "Si", "Si", "Pt", "Pt", "Pt", "Pt", "Pt", "Pt", "Pt", "Pt", "Si", "Si", "Si", "Si", "Si", "Si", "Si", "Si", "Pt", "Pt", "Pt", "Pt", "Pt", "Pt", "Pt", "Pt", "Si", "Si", "Si", "Si", "Ni", "Ni", "Ni", "Ni", "Ni", "Ni", "Ni", "Ni", "Ni", "Ni", "Ni", "Ni", "Ni", "Ni", "Ni", "Ni", "Ni", "Ni", "Ni", "Ni", "Ni", "Ni", "Ni", "Ni", "Ni", "Ni", "Ni", "Ni", "Ni", "Ni", "Ni", "Ni", "Ni", "Ni", "Ni", "Ni", "Ni", "Ni", "Ni", "Ni", "Ni", "Ni", "Ni", "Ni", "Ni", "Ni", "Ni", "Ni", "Ni", "Ni", "Ni", "Ni", "Ni", "Ni", "Ni", "Ni"], "positions_angstrom": [[1.821, 2.981, 5.501], [1.821, 9.921, 5.501], [0.982, 6.449, 5.5], [-4.62, 6.449, 5.5], [2.788, 5.042, 6.463], [-2.814, 5.042, 6.463], [0.016, 1.569, 6.464], [0.016, 8.509, 6.464], [0.04, 11.356, 6.581], [0.04, 4.416, 6.581], [-2.838, 7.888, 6.579], [2.764, 7.888, 6.579], [-1.79, 9.931, 7.358], [-1.79, 2.991, 7.358], [4.593, 6.46, 7.358], [-1.009, 6.46, 7.358], [1.74, 4.65, 8.529], [1.74, 11.59, 8.529], [-4.541, 8.12, 8.53], [1.061, 8.12, 8.53], [2.769, 6.689, 9.333], [-2.833, 6.689, 9.333], [0.032, 3.218, 9.333], [0.032, 10.158, 9.333], [-0.036, 13.068, 9.631], [-0.052, 6.109, 9.602], [-2.764, 9.594, 9.617], [2.845, 9.6, 9.624], [-1.75, 11.636, 10.487], [-1.784, 4.708, 10.512], [-1.031, 8.169, 10.461], [4.557, 8.169, 10.505], [1.828, 6.449, 11.567], [-3.83, 6.453, 11.633], [0.955, 2.956, 11.606], [1.014, 9.976, 11.606], [-2.81, 8.537, 12.411], [2.825, 8.559, 12.419], [-0.009, 5.065, 12.392], [-0.055, 11.994, 12.491], [0.092, 7.883, 12.551], [-0.02, 0.922, 12.646], [2.758, 4.376, 12.584], [-2.833, 4.471, 12.668], [3.604, 6.468, 13.443], [-1.76, 6.586, 13.377], [-0.945, 9.88, 13.38], [-0.963, 3.058, 13.42], [1.161, 11.711, 15.001], [1.615, 14.263, 14.98], [-0.364, 15.718, 15.155], [3.105, 10.203, 15.082], [3.938, 15.234, 14.969], [1.997, 16.76, 14.984], [-0.011, 18.219, 15.054], [3.476, 12.624, 15.23], [4.316, 17.88, 15.191], [2.29, 19.215, 15.058], [5.912, 13.705, 15.016], [-0.633, 13.302, 15.12], [2.719, 21.678, 15.048], [6.323, 16.207, 14.987], [1.676, 10.37, 17.014], [2.055, 12.875, 17.048], [0.137, 14.379, 17.079], [-1.904, 15.827, 17.046], [4.5, 13.864, 17.032], [2.51, 15.345, 16.99], [0.529, 16.861, 17.03], [4.119, 11.333, 17.069], [4.9, 16.347, 17.011], [2.856, 17.825, 17.056], [0.893, 19.341, 17.035], [5.344, 18.839, 17.074], [3.31, 20.301, 17.006], [6.878, 14.842, 17.007], [2.245, 9.024, 18.983], [2.645, 11.502, 18.983], [0.644, 12.989, 18.983], [-1.357, 14.476, 18.983], [5.046, 12.494, 18.983], [3.045, 13.981, 18.983], [1.044, 15.468, 18.983], [-0.957, 16.955, 18.983], [5.446, 14.972, 18.983], [3.445, 16.459, 18.983], [1.444, 17.946, 18.983], [5.846, 17.451, 18.983], [3.845, 18.938, 18.983], [1.844, 20.425, 18.983], [1.178, 11.667, 20.985], [1.578, 14.146, 20.985], [-0.423, 15.633, 20.985], [3.178, 10.18, 20.985], [3.979, 15.137, 20.985], [1.978, 16.624, 20.985], [-0.023, 18.112, 20.985], [3.578, 12.659, 20.985], [4.379, 17.616, 20.985], [2.378, 19.103, 20.985], [5.979, 13.65, 20.985], [-0.823, 13.154, 20.985], [2.778, 21.582, 20.985], [6.38, 16.129, 20.985]]}, "notes_on_the_results": {"warnings": ["The ceramic itself would cleave for less than the work of adhesion, at 3.01 J/m².", "By PET-MAD's energies of known phases, these two would react, by 0.23 eV an atom. This is their contact before any new phase has grown."]}, "run_times": ["search of a film's placings with PET-MAD (104 atoms): 115 s on 16 vCPUs (AMD EPYC).", "r²SCAN+rVV10 relaxation of a slab (104 atoms): 291 s on 60 vCPUs (Intel Xeon).", "r²SCAN+rVV10 relaxation of a slab, 4 runs (48 to 56 atoms): 81 to 1,245 s each on 16 vCPUs (Intel Xeon)."]}